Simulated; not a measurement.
{"formula": "Rb2CuCl4", "space_group": "Cmce", "property": "the elastic constants, and the bulk, shear and Young's moduli", "method": {"name": "small strains, starting from the crystal as relaxed in BEEF-vdW", "program": "VASP 6.6.1", "run_in": "BEEF-vdW", "as_run": ["VASP strained the relaxed crystal, in BEEF-vdW."], "in_general": "The cell is strained slightly along each independent direction, its atoms are relaxed, and the elastic constants are read from the stresses, in the ground state's own method and magnetic order. The moduli are Hill's means for a dense polycrystal at 0 K. They say how a perfect crystal gives at first, and nothing of when it yields or breaks. Our DFT code, VASP or ABINIT gives the forces and stresses, and our own scripts fit the constants to them. Outside our DFT code they also relax the atoms, and they correct VASP's stress for its cutoff."}, "notes": ["VASP strained the relaxed crystal, in BEEF-vdW."], "structure": {"cell": {"a": 16.006, "b": 7.384, "c": 7.382}, "sites": [["Rb", "8d", 0.3615, 0, 0], ["Cu", "4a", 0, 0, 0], ["Cl", "8d", 0.1519, 0, 0], ["Cl", "8f", 0, 0.2187, 0.2186]], "relaxed_in": "BEEF-vdW", "starting_structure": "a measured one from the Crystallography Open Database"}, "values": {"bulk_modulus_in_GPa": 14, "shear_modulus_in_GPa": 7, "Young's_modulus_in_GPa": 18}, "notes_on_the_results": {"notes": ["Elastic constants in GPa (atoms relaxed under strains of about 1%, x along a and y in the plane of a and b): C₁₁ = 33.6, C₁₂ = 9.3, C₁₃ = 9.2, C₂₂ = 21.8, C₂₃ = 6.5, C₃₃ = 22.1, C₄₄ = 9.9, C₅₅ = 4.6, C₆₆ = 4.7.", "A polycrystal, by Hill's mean: bulk modulus 13.8 GPa, shear modulus 6.9 GPa, Young's modulus 17.8 GPa, Poisson's ratio 0.29."]}, "run_times": {"this_calculation": ["The learned potential PET-OMat, finite-difference Hessian to precondition DFT's relaxation, 7 runs (14 atoms): 8 to 12 s each on 4 vCPUs, summing to 75 s.", "VASP, BEEF-vdW relaxation in a fixed cell for the elastic constants, 7 runs (14 atoms, 8×8×8 k-mesh, spin-polarised): from 36 min (2 steps) to 1.9 h (3 steps) on 16 vCPUs (AMD EPYC), summing to 8.8 h.", "Together these used 141 vCPU-hours."]}}